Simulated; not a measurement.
{"material": "amorphous PrYO₃ on 4H-SiC", "family": "amorphous insulators on GaN and silicon carbide", "design": {"channel": "4H-SiC", "host": "Y", "guest": "Pr", "share": 0.5, "nitrogen": 0}, "what": "one periodic stack of amorphous PrYO₃ and 4H-SiC(0001), with two interfaces", "formula": "Pr18Y18C120H24O66Si120", "method": "Quenched from the melt with the learned potential PET-MAD, and partly relaxed in r²SCAN (our DFT code) with the channel's inner planes held. The barriers use this stack's line-up, HSE06 edges for the channel, and dielectric-dependent PBE0 edges for the vibrating glass. The channel is two mirrored halves, whose backs are capped with hydrogen and face each other across a gap.", "check_against_measurements": {"summary": "Barriers for holes were compared with 18 photoemission values from three groups, mostly of simple oxides on GaN. A change of insulator within one group's values was 0.63 eV off, against 1.03 eV for predicting no change, but among the metal oxides alone it was hardly better than predicting no change. Barriers for electrons failed the same check (1.6 eV off, no better than no change), and oxynitrides, the interface's own dipole and the other properties are unchecked.", "properties": {"barrier for holes": {"bar": "missed, with an error in a change of 0.63 eV, where 0.5 was allowed and predicting no change gives 1.03", "least_change_taken_as_resolved": "0.65 eV"}}, "failed": {"barrier for electrons": "an error in a change of 1.63 eV, against a bar of 0.50 and 1.60 for predicting no change"}}, "known_limit": "Against 12 measured cases on GaN and SiC, ten of this method's conduction edges were within about 0.8 eV, as often high as low. MgO's was about 3 eV too low, and that of an oxide of Al and Ti 1.5 eV too high. So a change in the barrier for electrons between insulators was no better than predicting none. Where our DFT code holds a lanthanide's 4f shell in the core, it uses pslibrary's PAW files with an added f projector. That projector was set by agreement with VASP, so a repeat in VASP isn't wholly independent.", "caveats": ["The learned potential treated Pr as La. DFT has Pr with its 4f shell in the core, so the edges leave out any 4f levels.", "By our own rule, a cell is partly crystallised if its cations' strongest Bragg peak is over half a perfect crystal's. Glassy ones have 0.15 to 0.4 of it, and some lie between.", "The hybrid's gaps of these glasses can miss those of real films by about 2 eV either way. Silica's is 9.9 eV against a measured 8.9 (Afanas'ev and Stesmans, 2000), and MgO's barriers on GaN are 2.3 eV for holes and 0.1 for electrons, against a measured 1.2 and 2.8 (Supardan and colleagues, 2019)."], "quench_ps": 13.8, "partly_crystallised": false, "strongest_bragg_peak_of_the_cations": 0.431, "barriers_ev": {"electrons": -0.149, "holes": 2.393}, "r2scan_gap_at_one_k_point_ev": 1.619, "largest_force_left_ev_angstrom": 0.677, "structure_from_learned_potential": {"lattice_angstrom": [[9.228, 5.328, 0.0], [-9.228, 5.328, 0.0], [0.0, 0.0, 47.397]], "sites_fractional": [["Si", 0.9987, 0.5004, 0.5775], ["Si", 0.1671, 0.8385, 0.5783], ["Si", 0.9968, 0.9966, 0.5781], ["Si", 0.1659, 0.3364, 0.5793], ["Si", 0.329, 0.6676, 0.5778], ["Si", 0.3389, 0.1663, 0.5777], ["Si", 0.5016, 0.4989, 0.5789], ["Si", 0.6603, 0.8271, 0.5784], ["Si", 0.4991, 0.998, 0.5795], ["Si", 0.6665, 0.3312, 0.579], ["Si", 0.8332, 0.6682, 0.5789], ["Si", 0.8306, 0.1626, 0.5796], ["C", 0.1641, 0.6682, 0.5647], ["C", 0.3353, 1.0, 0.5645], ["C", 0.167, 0.1667, 0.5665], ["C", 0.3335, 0.5007, 0.5658], ["C", 0.4978, 0.832, 0.5651], ["C", 0.502, 0.3338, 0.5649], ["C", 0.6657, 0.6654, 0.5649], ["C", 0.8297, 0.9966, 0.5658], ["C", 0.6665, 0.1648, 0.5658], ["C", 0.8317, 0.4996, 0.5654], ["C", 0.9991, 0.8336, 0.5648], ["C", 0.9974, 0.331, 0.5656], ["Si", 0.1662, 0.6671, 0.525], ["Si", 0.3339, 0.9999, 0.525], ["Si", 0.1668, 0.1668, 0.5256], ["Si", 0.3334, 0.5, 0.5255], ["Si", 0.4996, 0.8332, 0.5252], ["Si", 0.5006, 0.3336, 0.5252], ["Si", 0.6664, 0.6664, 0.5252], ["Si", 0.8324, 0.9993, 0.5254], ["Si", 0.6666, 0.1664, 0.5256], ["Si", 0.8327, 0.4999, 0.5254], ["Si", 0.9997, 0.8333, 0.5251], ["Si", 0.9993, 0.3326, 0.5254], ["C", 0.1667, 0.5, 0.5119], ["C", 0.3333, 0.8333, 0.5119], ["C", 0.1667, 1.0, 0.5119], ["C", 0.3333, 0.3333, 0.5119], ["C", 0.5, 0.6667, 0.5119], ["C", 0.5, 0.1667, 0.5119], ["C", 0.6667, 0.5, 0.5119], ["C", 0.8333, 0.8333, 0.5119], ["C", 0.6667, 1.0, 0.5119], ["C", 0.8333, 0.3333, 0.5119], ["C", 0.0, 0.6667, 0.5119], ["C", 0.0, 0.1667, 0.5119], ["Si", 0.1667, 0.5, 0.4719], ["Si", 0.3333, 0.8333, 0.4719], ["Si", 0.1667, 1.0, 0.4719], ["Si", 0.3333, 0.3333, 0.4719], ["Si", 0.5, 0.6667, 0.4719], ["Si", 0.5, 0.1667, 0.4719], ["Si", 0.6667, 0.5, 0.4719], ["Si", 0.8333, 0.8333, 0.4719], ["Si", 0.6667, 1.0, 0.4719], ["Si", 0.8333, 0.3333, 0.4719], ["Si", 0.0, 0.6667, 0.4719], ["Si", 0.0, 0.1667, 0.4719], ["C", 0.1667, 0.6667, 0.4586], ["C", 0.3333, 0.0, 0.4586], ["C", 0.1667, 0.1667, 0.4586], ["C", 0.3333, 0.5, 0.4586], ["C", 0.5, 0.8333, 0.4586], ["C", 0.5, 0.3333, 0.4586], ["C", 0.6667, 0.6667, 0.4586], ["C", 0.8333, 0.0, 0.4586], ["C", 0.6667, 0.1667, 0.4586], ["C", 0.8333, 0.5, 0.4586], ["C", 0.0, 0.8333, 0.4586], ["C", 0.0, 0.3333, 0.4586], ["Si", 0.1667, 0.6667, 0.4188], ["Si", 0.3333, 0.0, 0.4188], ["Si", 0.1667, 0.1667, 0.4188], ["Si", 0.3333, 0.5, 0.4188], ["Si", 0.5, 0.8333, 0.4188], ["Si", 0.5, 0.3333, 0.4188], ["Si", 0.6667, 0.6667, 0.4188], ["Si", 0.8333, 0.0, 0.4188], ["Si", 0.6667, 0.1667, 0.4188], ["Si", 0.8333, 0.5, 0.4188], ["Si", 0.0, 0.8333, 0.4188], ["Si", 0.0, 0.3333, 0.4188], ["C", 1.0, 0.5, 0.4056], ["C", 0.1667, 0.8333, 0.4056], ["C", 0.0, 0.0, 0.4056], ["C", 0.1667, 0.3333, 0.4056], ["C", 0.3333, 0.6667, 0.4056], ["C", 0.3333, 0.1667, 0.4056], ["C", 0.5, 0.5, 0.4056], ["C", 0.6667, 0.8333, 0.4056], ["C", 0.5, 1.0, 0.4056], ["C", 0.6667, 0.3333, 0.4056], ["C", 0.8333, 0.6667, 0.4056], ["C", 0.8333, 0.1667, 0.4056], ["Si", 1.0, 0.5, 0.3657], ["Si", 0.1667, 0.8333, 0.3657], ["Si", 0.0, 0.0, 0.3657], ["Si", 0.1667, 0.3333, 0.3657], ["Si", 0.3333, 0.6667, 0.3657], ["Si", 0.3333, 0.1667, 0.3657], ["Si", 0.5, 0.5, 0.3657], ["Si", 0.6667, 0.8333, 0.3657], ["Si", 0.5, 1.0, 0.3657], ["Si", 0.6667, 0.3333, 0.3657], ["Si", 0.8333, 0.6667, 0.3657], ["Si", 0.8333, 0.1667, 0.3657], ["C", 0.1667, 0.6667, 0.3524], ["C", 0.3333, 0.0, 0.3524], ["C", 0.1667, 0.1667, 0.3524], ["C", 0.3333, 0.5, 0.3524], ["C", 0.5, 0.8333, 0.3524], ["C", 0.5, 0.3333, 0.3524], ["C", 0.6667, 0.6667, 0.3524], ["C", 0.8333, 0.0, 0.3524], ["C", 0.6667, 0.1667, 0.3524], ["C", 0.8333, 0.5, 0.3524], ["C", 0.0, 0.8333, 0.3524], ["C", 0.0, 0.3333, 0.3524], ["H", 0.1667, 0.6667, 0.3298], ["H", 0.3333, 0.0, 0.3298], ["H", 0.1667, 0.1667, 0.3298], ["H", 0.3333, 0.5, 0.3298], ["H", 0.5, 0.8333, 0.3298], ["H", 0.5, 0.3333, 0.3298], ["H", 0.6667, 0.6667, 0.3298], ["H", 0.8333, 0.0, 0.3298], ["H", 0.6667, 0.1667, 0.3298], ["H", 0.8333, 0.5, 0.3298], ["H", 0.0, 0.8333, 0.3298], ["H", 0.0, 0.3333, 0.3298], ["Si", 0.0059, 0.511, 0.0008], ["Si", 0.1708, 0.8383, 1.0], ["Si", 0.9997, 0.0013, 0.0049], ["Si", 0.1638, 0.3364, 0.9971], ["Si", 0.3352, 0.6693, 0.9988], ["Si", 0.3361, 0.1685, 0.9987], ["Si", 0.5031, 0.5026, 0.9982], ["Si", 0.667, 0.8321, 0.9995], ["Si", 0.5016, 0.0001, 0.9982], ["Si", 0.6773, 0.3353, 0.0002], ["Si", 0.8346, 0.6707, 0.9973], ["Si", 0.8332, 0.166, 0.0004], ["C", 0.1727, 0.6736, 0.014], ["C", 0.3372, 0.004, 0.0129], ["C", 0.1695, 0.1717, 0.0125], ["C", 0.3334, 0.4999, 0.0117], ["C", 0.5017, 0.8349, 0.0128], ["C", 0.5044, 0.335, 0.0118], ["C", 0.6682, 0.6674, 0.0127], ["C", 0.8324, 1.0, 0.0141], ["C", 0.667, 0.1647, 0.0135], ["C", 0.8365, 0.5066, 0.0133], ["C", 0.0011, 0.8335, 0.0133], ["C", 0.9998, 0.3361, 0.0127], ["Si", 0.1682, 0.6681, 0.0532], ["Si", 0.3346, 0.0008, 0.0527], ["Si", 0.1674, 0.168, 0.053], ["Si", 0.3332, 0.4999, 0.0521], ["Si", 0.4999, 0.8334, 0.0526], ["Si", 0.5008, 0.3337, 0.0523], ["Si", 0.6667, 0.6662, 0.0525], ["Si", 0.8328, 0.9998, 0.0537], ["Si", 0.6663, 0.166, 0.053], ["Si", 0.8336, 0.5016, 0.0529], ["Si", 0.9998, 0.8326, 0.0533], ["Si", 0.0003, 0.3341, 0.0527], ["C", 0.1667, 0.5, 0.0663], ["C", 0.3333, 0.8333, 0.0663], ["C", 0.1667, 1.0, 0.0663], ["C", 0.3333, 0.3333, 0.0663], ["C", 0.5, 0.6667, 0.0663], ["C", 0.5, 0.1667, 0.0663], ["C", 0.6667, 0.5, 0.0663], ["C", 0.8333, 0.8333, 0.0663], ["C", 0.6667, 1.0, 0.0663], ["C", 0.8333, 0.3333, 0.0663], ["C", 0.0, 0.6667, 0.0663], ["C", 0.0, 0.1667, 0.0663], ["Si", 0.1667, 0.5, 0.1062], ["Si", 0.3333, 0.8333, 0.1062], ["Si", 0.1667, 1.0, 0.1062], ["Si", 0.3333, 0.3333, 0.1062], ["Si", 0.5, 0.6667, 0.1062], ["Si", 0.5, 0.1667, 0.1062], ["Si", 0.6667, 0.5, 0.1062], ["Si", 0.8333, 0.8333, 0.1062], ["Si", 0.6667, 1.0, 0.1062], ["Si", 0.8333, 0.3333, 0.1062], ["Si", 0.0, 0.6667, 0.1062], ["Si", 0.0, 0.1667, 0.1062], ["C", 0.1667, 0.6667, 0.1196], ["C", 0.3333, 0.0, 0.1196], ["C", 0.1667, 0.1667, 0.1196], ["C", 0.3333, 0.5, 0.1196], ["C", 0.5, 0.8333, 0.1196], ["C", 0.5, 0.3333, 0.1196], ["C", 0.6667, 0.6667, 0.1196], ["C", 0.8333, 0.0, 0.1196], ["C", 0.6667, 0.1667, 0.1196], ["C", 0.8333, 0.5, 0.1196], ["C", 0.0, 0.8333, 0.1196], ["C", 0.0, 0.3333, 0.1196], ["Si", 0.1667, 0.6667, 0.1594], ["Si", 0.3333, 0.0, 0.1594], ["Si", 0.1667, 0.1667, 0.1594], ["Si", 0.3333, 0.5, 0.1594], ["Si", 0.5, 0.8333, 0.1594], ["Si", 0.5, 0.3333, 0.1594], ["Si", 0.6667, 0.6667, 0.1594], ["Si", 0.8333, 0.0, 0.1594], ["Si", 0.6667, 0.1667, 0.1594], ["Si", 0.8333, 0.5, 0.1594], ["Si", 0.0, 0.8333, 0.1594], ["Si", 0.0, 0.3333, 0.1594], ["C", 1.0, 0.5, 0.1725], ["C", 0.1667, 0.8333, 0.1725], ["C", 0.0, 0.0, 0.1725], ["C", 0.1667, 0.3333, 0.1725], ["C", 0.3333, 0.6667, 0.1725], ["C", 0.3333, 0.1667, 0.1725], ["C", 0.5, 0.5, 0.1725], ["C", 0.6667, 0.8333, 0.1725], ["C", 0.5, 1.0, 0.1725], ["C", 0.6667, 0.3333, 0.1725], ["C", 0.8333, 0.6667, 0.1725], ["C", 0.8333, 0.1667, 0.1725], ["Si", 1.0, 0.5, 0.2125], ["Si", 0.1667, 0.8333, 0.2125], ["Si", 0.0, 0.0, 0.2125], ["Si", 0.1667, 0.3333, 0.2125], ["Si", 0.3333, 0.6667, 0.2125], ["Si", 0.3333, 0.1667, 0.2125], ["Si", 0.5, 0.5, 0.2125], ["Si", 0.6667, 0.8333, 0.2125], ["Si", 0.5, 1.0, 0.2125], ["Si", 0.6667, 0.3333, 0.2125], ["Si", 0.8333, 0.6667, 0.2125], ["Si", 0.8333, 0.1667, 0.2125], ["C", 0.1667, 0.6667, 0.2258], ["C", 0.3333, 0.0, 0.2258], ["C", 0.1667, 0.1667, 0.2258], ["C", 0.3333, 0.5, 0.2258], ["C", 0.5, 0.8333, 0.2258], ["C", 0.5, 0.3333, 0.2258], ["C", 0.6667, 0.6667, 0.2258], ["C", 0.8333, 0.0, 0.2258], ["C", 0.6667, 0.1667, 0.2258], ["C", 0.8333, 0.5, 0.2258], ["C", 0.0, 0.8333, 0.2258], ["C", 0.0, 0.3333, 0.2258], ["H", 0.1667, 0.6667, 0.2484], ["H", 0.3333, 0.0, 0.2484], ["H", 0.1667, 0.1667, 0.2484], ["H", 0.3333, 0.5, 0.2484], ["H", 0.5, 0.8333, 0.2484], ["H", 0.5, 0.3333, 0.2484], ["H", 0.6667, 0.6667, 0.2484], ["H", 0.8333, 0.0, 0.2484], ["H", 0.6667, 0.1667, 0.2484], ["H", 0.8333, 0.5, 0.2484], ["H", 0.0, 0.8333, 0.2484], ["H", 0.0, 0.3333, 0.2484], ["Y", 0.9785, 0.0924, 0.7083], ["O", 0.4065, 0.5657, 0.7227], ["O", 0.3514, 0.167, 0.6123], ["O", 0.1709, 0.8515, 0.6124], ["Y", 0.6736, 0.9902, 0.934], ["O", 0.3065, 0.7522, 0.8314], ["O", 0.5111, 0.5021, 0.6135], ["Y", 0.7879, 0.0825, 0.8159], ["O", 0.8019, 0.4307, 0.9139], ["O", 0.8295, 0.1518, 0.6149], ["O", 0.7018, 0.3053, 0.6693], ["O", 0.5185, 0.4948, 0.9101], ["Y", 0.9753, 0.6342, 0.8971], ["O", 0.5382, 0.8051, 0.6787], ["Pr", 0.2275, 0.7963, 0.7899], ["O", 0.4522, 0.9655, 0.8986], ["Pr", 0.6081, 0.9847, 0.7425], ["O", 0.9973, 0.7431, 0.7985], ["O", 0.7475, 0.9276, 0.8505], ["O", 0.9365, 0.5831, 0.6644], ["Pr", 0.5349, 0.3157, 0.9344], ["O", 0.9535, 0.5142, 0.8586], ["O", 0.0553, 0.9382, 0.7283], ["Y", 0.1491, 0.1689, 0.8159], ["O", 0.2946, 0.0339, 0.7843], ["O", 0.0685, 0.0014, 0.85], ["Y", 0.6963, 0.7005, 0.9294], ["O", 0.8598, 0.936, 0.9182], ["O", 0.6474, 0.8155, 0.6136], ["Pr", 0.1576, 0.4993, 0.844], ["O", 0.6759, 0.8382, 0.9656], ["Pr", 0.7409, 0.3402, 0.7158], ["O", 0.9371, 0.0182, 0.7938], ["Y", 0.3331, 0.7176, 0.7029], ["O", 0.3134, 0.197, 0.6717], ["O", 0.0019, 0.5021, 0.6122], ["Y", 0.7092, 0.5039, 0.6422], ["O", 0.0038, 0.1689, 0.6648], ["Pr", 0.3193, 0.5107, 0.9276], ["O", 0.1574, 0.5953, 0.9115], ["Y", 0.9974, 0.7678, 0.6937], ["O", 0.1418, 0.8679, 0.9085], ["Y", 0.4621, 0.6425, 0.6403], ["O", 0.5302, 0.1422, 0.7192], ["Pr", 0.5105, 0.4625, 0.8617], ["O", 0.2193, 0.8149, 0.6807], ["O", 0.3476, 0.8212, 0.7448], ["Y", 0.5074, 0.1897, 0.8018], ["O", 0.334, 0.673, 0.9646], ["O", 0.0185, 0.5319, 0.9674], ["Pr", 0.9329, 0.3387, 0.6477], ["O", 0.8319, 0.1783, 0.9041], ["O", 0.5419, 0.5225, 0.6708], ["Y", 0.1787, 0.1704, 0.635], ["O", 0.8279, 0.1528, 0.9661], ["O", 0.9879, 0.2296, 0.8407], ["O", 0.1905, 0.2432, 0.7242], ["O", 0.7033, 0.3318, 0.9665], ["Pr", 0.8537, 0.7714, 0.8379], ["Pr", 0.6493, 0.6925, 0.7071], ["Pr", 0.086, 0.0043, 0.9416], ["O", 0.2438, 0.5389, 0.669], ["O", 0.174, 0.1601, 0.9017], ["O", 0.6235, 0.5991, 0.817], ["O", 0.357, 0.5542, 0.87], ["O", 0.4916, 0.3282, 0.7669], ["O", 0.4995, 0.9983, 0.6138], ["Pr", 0.3126, 0.1151, 0.7359], ["O", 0.5097, 0.5067, 0.9637], ["Pr", 0.8963, 0.8181, 0.7655], ["Pr", 0.7451, 0.2864, 0.8727], ["O", 0.373, 0.2311, 0.8331], ["O", 0.1629, 0.3396, 0.614], ["Pr", 0.4784, 0.1234, 0.649], ["O", 0.3271, 0.1665, 0.9642], ["Y", 0.9532, 0.0803, 0.8809], ["O", 0.6753, 0.8005, 0.7518], ["O", 0.8671, 0.8717, 0.6802], ["Pr", 0.4604, 0.5178, 0.7788], ["Pr", 0.2952, 0.0585, 0.8748], ["O", 0.1721, 0.8538, 0.966], ["O", 0.831, 0.6715, 0.6131], ["Y", 0.8179, 0.9603, 0.6414], ["Y", 0.3001, 0.8185, 0.9337], ["O", 0.2584, 0.4098, 0.8059], ["O", 0.6653, 0.3266, 0.6138], ["O", 0.9902, 0.9943, 0.6133], ["O", 0.6587, 0.1169, 0.7805], ["O", 0.5315, 0.7683, 0.9148], ["O", 0.6172, 0.1262, 0.8361], ["O", 0.8254, 0.6224, 0.7232], ["Y", 0.313, 0.3932, 0.6911], ["Y", 0.9143, 0.3544, 0.9412], ["O", 0.5206, 0.2669, 0.8849], ["O", 0.5011, 0.9936, 0.9634], ["O", 0.8244, 0.1681, 0.7183], ["O", 0.8393, 0.6902, 0.9631], ["Y", 0.1532, 0.6908, 0.6396], ["Pr", 0.4976, 0.8253, 0.8676], ["O", 0.7896, 0.6707, 0.8812], ["O", 0.3191, 0.6713, 0.6125], ["O", 0.1504, 0.3314, 0.9627]]}, "structure_after_r2scan": {"lattice_angstrom": [[9.228, 5.328, 0.0], [-9.228, 5.328, 0.0], [0.0, 0.0, 47.397]], "sites_fractional": [["Si", 0.9966, 0.4978, 0.5776], ["Si", 0.1654, 0.8368, 0.5782], ["Si", 0.9953, 0.9947, 0.5779], ["Si", 0.1643, 0.3342, 0.5794], ["Si", 0.3282, 0.6653, 0.5779], ["Si", 0.3361, 0.1645, 0.5774], ["Si", 0.5007, 0.4966, 0.5784], ["Si", 0.6583, 0.8245, 0.5783], ["Si", 0.4969, 0.9952, 0.5793], ["Si", 0.663, 0.3283, 0.5782], ["Si", 0.8322, 0.6665, 0.5787], ["Si", 0.8288, 0.1607, 0.5796], ["C", 0.163, 0.6663, 0.565], ["C", 0.3334, 0.9984, 0.5646], ["C", 0.165, 0.1652, 0.5663], ["C", 0.3321, 0.4986, 0.5659], ["C", 0.4963, 0.8299, 0.5651], ["C", 0.4992, 0.3314, 0.5645], ["C", 0.6649, 0.6638, 0.5648], ["C", 0.828, 0.9947, 0.5659], ["C", 0.6648, 0.1626, 0.5657], ["C", 0.8301, 0.4976, 0.5654], ["C", 0.9978, 0.832, 0.5647], ["C", 0.9963, 0.3294, 0.5658], ["Si", 0.1661, 0.6669, 0.5252], ["Si", 0.3336, 0.9996, 0.5251], ["Si", 0.1664, 0.1665, 0.5256], ["Si", 0.3332, 0.4997, 0.5255], ["Si", 0.4993, 0.8328, 0.5253], ["Si", 0.5001, 0.3332, 0.525], ["Si", 0.6663, 0.6662, 0.5252], ["Si", 0.832, 0.9988, 0.5254], ["Si", 0.6664, 0.1658, 0.5256], ["Si", 0.8325, 0.4995, 0.5254], ["Si", 0.9995, 0.833, 0.5251], ["Si", 0.999, 0.3323, 0.5255], ["C", 0.1667, 0.5, 0.5119], ["C", 0.3333, 0.8333, 0.5119], ["C", 0.1667, 1.0, 0.5119], ["C", 0.3333, 0.3333, 0.5119], ["C", 0.5, 0.6667, 0.5119], ["C", 0.5, 0.1667, 0.5119], ["C", 0.6667, 0.5, 0.5119], ["C", 0.8333, 0.8333, 0.5119], ["C", 0.6667, 1.0, 0.5119], ["C", 0.8333, 0.3333, 0.5119], ["C", 0.0, 0.6667, 0.5119], ["C", 0.0, 0.1667, 0.5119], ["Si", 0.1667, 0.5, 0.4719], ["Si", 0.3333, 0.8333, 0.4719], ["Si", 0.1667, 1.0, 0.4719], ["Si", 0.3333, 0.3333, 0.4719], ["Si", 0.5, 0.6667, 0.4719], ["Si", 0.5, 0.1667, 0.4719], ["Si", 0.6667, 0.5, 0.4719], ["Si", 0.8333, 0.8333, 0.4719], ["Si", 0.6667, 1.0, 0.4719], ["Si", 0.8333, 0.3333, 0.4719], ["Si", 0.0, 0.6667, 0.4719], ["Si", 0.0, 0.1667, 0.4719], ["C", 0.1667, 0.6667, 0.4586], ["C", 0.3333, 0.0, 0.4586], ["C", 0.1667, 0.1667, 0.4586], ["C", 0.3333, 0.5, 0.4586], ["C", 0.5, 0.8333, 0.4586], ["C", 0.5, 0.3333, 0.4586], ["C", 0.6667, 0.6667, 0.4586], ["C", 0.8333, 0.0, 0.4586], ["C", 0.6667, 0.1667, 0.4586], ["C", 0.8333, 0.5, 0.4586], ["C", 0.0, 0.8333, 0.4586], ["C", 0.0, 0.3333, 0.4586], ["Si", 0.1667, 0.6667, 0.4188], ["Si", 0.3333, 0.0, 0.4188], ["Si", 0.1667, 0.1667, 0.4188], ["Si", 0.3333, 0.5, 0.4188], ["Si", 0.5, 0.8333, 0.4188], ["Si", 0.5, 0.3333, 0.4188], ["Si", 0.6667, 0.6667, 0.4188], ["Si", 0.8333, 0.0, 0.4188], ["Si", 0.6667, 0.1667, 0.4188], ["Si", 0.8333, 0.5, 0.4188], ["Si", 0.0, 0.8333, 0.4188], ["Si", 0.0, 0.3333, 0.4188], ["C", 1.0, 0.5, 0.4056], ["C", 0.1667, 0.8333, 0.4056], ["C", 0.0, 0.0, 0.4056], ["C", 0.1667, 0.3333, 0.4056], ["C", 0.3333, 0.6667, 0.4056], ["C", 0.3333, 0.1667, 0.4056], ["C", 0.5, 0.5, 0.4056], ["C", 0.6667, 0.8333, 0.4056], ["C", 0.5, 1.0, 0.4056], ["C", 0.6667, 0.3333, 0.4056], ["C", 0.8333, 0.6667, 0.4056], ["C", 0.8333, 0.1667, 0.4056], ["Si", 1.0, 0.5, 0.3657], ["Si", 0.1667, 0.8333, 0.3657], ["Si", 0.0, 0.0, 0.3657], ["Si", 0.1667, 0.3333, 0.3657], ["Si", 0.3333, 0.6667, 0.3657], ["Si", 0.3333, 0.1667, 0.3657], ["Si", 0.5, 0.5, 0.3657], ["Si", 0.6667, 0.8333, 0.3657], ["Si", 0.5, 1.0, 0.3657], ["Si", 0.6667, 0.3333, 0.3657], ["Si", 0.8333, 0.6667, 0.3657], ["Si", 0.8333, 0.1667, 0.3657], ["C", 0.1667, 0.6667, 0.3524], ["C", 0.3333, 0.0, 0.3524], ["C", 0.1667, 0.1667, 0.3524], ["C", 0.3333, 0.5, 0.3524], ["C", 0.5, 0.8333, 0.3524], ["C", 0.5, 0.3333, 0.3524], ["C", 0.6667, 0.6667, 0.3524], ["C", 0.8333, 0.0, 0.3524], ["C", 0.6667, 0.1667, 0.3524], ["C", 0.8333, 0.5, 0.3524], ["C", 0.0, 0.8333, 0.3524], ["C", 0.0, 0.3333, 0.3524], ["H", 0.1667, 0.6667, 0.3298], ["H", 0.3333, 0.0, 0.3298], ["H", 0.1667, 0.1667, 0.3298], ["H", 0.3333, 0.5, 0.3298], ["H", 0.5, 0.8333, 0.3298], ["H", 0.5, 0.3333, 0.3298], ["H", 0.6667, 0.6667, 0.3298], ["H", 0.8333, 0.0, 0.3298], ["H", 0.6667, 0.1667, 0.3298], ["H", 0.8333, 0.5, 0.3298], ["H", 0.0, 0.8333, 0.3298], ["H", 0.0, 0.3333, 0.3298], ["Si", 0.0024, 0.5072, 0.0005], ["Si", 0.1718, 0.8344, 0.0003], ["Si", 0.999, 0.0002, 0.0092], ["Si", 0.1618, 0.3353, 0.9971], ["Si", 0.333, 0.6647, 0.9988], ["Si", 0.3328, 0.1637, 0.9982], ["Si", 0.5005, 0.4983, 0.9987], ["Si", 0.6637, 0.8278, 0.0004], ["Si", 0.5, 0.998, 0.9978], ["Si", 0.6746, 0.3333, 0.9999], ["Si", 0.8335, 0.6689, 0.9982], ["Si", 0.8317, 0.1648, 0.9999], ["C", 0.1704, 0.6692, 0.0138], ["C", 0.336, 0.0014, 0.0128], ["C", 0.1673, 0.1695, 0.012], ["C", 0.332, 0.497, 0.0119], ["C", 0.4994, 0.8322, 0.0127], ["C", 0.5011, 0.331, 0.0116], ["C", 0.6663, 0.6642, 0.0131], ["C", 0.8308, 0.9979, 0.0138], ["C", 0.6659, 0.1629, 0.0132], ["C", 0.8346, 0.5045, 0.0133], ["C", 0.0018, 0.8332, 0.0132], ["C", 0.9981, 0.3338, 0.0126], ["Si", 0.1682, 0.6673, 0.0531], ["Si", 0.3352, 0.0005, 0.0526], ["Si", 0.1677, 0.1683, 0.0535], ["Si", 0.3327, 0.4996, 0.0522], ["Si", 0.4991, 0.8327, 0.0525], ["Si", 0.5005, 0.3326, 0.0521], ["Si", 0.6658, 0.665, 0.0527], ["Si", 0.8319, 0.9996, 0.0542], ["Si", 0.6661, 0.1658, 0.0527], ["Si", 0.8329, 0.5008, 0.0528], ["Si", 1.0, 0.8322, 0.0539], ["Si", 0.9997, 0.334, 0.0525], ["C", 0.1667, 0.5, 0.0663], ["C", 0.3333, 0.8333, 0.0663], ["C", 0.1667, 1.0, 0.0663], ["C", 0.3333, 0.3333, 0.0663], ["C", 0.5, 0.6667, 0.0663], ["C", 0.5, 0.1667, 0.0663], ["C", 0.6667, 0.5, 0.0663], ["C", 0.8333, 0.8333, 0.0663], ["C", 0.6667, 1.0, 0.0663], ["C", 0.8333, 0.3333, 0.0663], ["C", 0.0, 0.6667, 0.0663], ["C", 0.0, 0.1667, 0.0663], ["Si", 0.1667, 0.5, 0.1062], ["Si", 0.3333, 0.8333, 0.1062], ["Si", 0.1667, 1.0, 0.1062], ["Si", 0.3333, 0.3333, 0.1062], ["Si", 0.5, 0.6667, 0.1062], ["Si", 0.5, 0.1667, 0.1062], ["Si", 0.6667, 0.5, 0.1062], ["Si", 0.8333, 0.8333, 0.1062], ["Si", 0.6667, 1.0, 0.1062], ["Si", 0.8333, 0.3333, 0.1062], ["Si", 0.0, 0.6667, 0.1062], ["Si", 0.0, 0.1667, 0.1062], ["C", 0.1667, 0.6667, 0.1196], ["C", 0.3333, 0.0, 0.1196], ["C", 0.1667, 0.1667, 0.1196], ["C", 0.3333, 0.5, 0.1196], ["C", 0.5, 0.8333, 0.1196], ["C", 0.5, 0.3333, 0.1196], ["C", 0.6667, 0.6667, 0.1196], ["C", 0.8333, 0.0, 0.1196], ["C", 0.6667, 0.1667, 0.1196], ["C", 0.8333, 0.5, 0.1196], ["C", 0.0, 0.8333, 0.1196], ["C", 0.0, 0.3333, 0.1196], ["Si", 0.1667, 0.6667, 0.1594], ["Si", 0.3333, 0.0, 0.1594], ["Si", 0.1667, 0.1667, 0.1594], ["Si", 0.3333, 0.5, 0.1594], ["Si", 0.5, 0.8333, 0.1594], ["Si", 0.5, 0.3333, 0.1594], ["Si", 0.6667, 0.6667, 0.1594], ["Si", 0.8333, 0.0, 0.1594], ["Si", 0.6667, 0.1667, 0.1594], ["Si", 0.8333, 0.5, 0.1594], ["Si", 0.0, 0.8333, 0.1594], ["Si", 0.0, 0.3333, 0.1594], ["C", 1.0, 0.5, 0.1725], ["C", 0.1667, 0.8333, 0.1725], ["C", 0.0, 0.0, 0.1725], ["C", 0.1667, 0.3333, 0.1725], ["C", 0.3333, 0.6667, 0.1725], ["C", 0.3333, 0.1667, 0.1725], ["C", 0.5, 0.5, 0.1725], ["C", 0.6667, 0.8333, 0.1725], ["C", 0.5, 1.0, 0.1725], ["C", 0.6667, 0.3333, 0.1725], ["C", 0.8333, 0.6667, 0.1725], ["C", 0.8333, 0.1667, 0.1725], ["Si", 1.0, 0.5, 0.2125], ["Si", 0.1667, 0.8333, 0.2125], ["Si", 0.0, 0.0, 0.2125], ["Si", 0.1667, 0.3333, 0.2125], ["Si", 0.3333, 0.6667, 0.2125], ["Si", 0.3333, 0.1667, 0.2125], ["Si", 0.5, 0.5, 0.2125], ["Si", 0.6667, 0.8333, 0.2125], ["Si", 0.5, 1.0, 0.2125], ["Si", 0.6667, 0.3333, 0.2125], ["Si", 0.8333, 0.6667, 0.2125], ["Si", 0.8333, 0.1667, 0.2125], ["C", 0.1667, 0.6667, 0.2258], ["C", 0.3333, 0.0, 0.2258], ["C", 0.1667, 0.1667, 0.2258], ["C", 0.3333, 0.5, 0.2258], ["C", 0.5, 0.8333, 0.2258], ["C", 0.5, 0.3333, 0.2258], ["C", 0.6667, 0.6667, 0.2258], ["C", 0.8333, 0.0, 0.2258], ["C", 0.6667, 0.1667, 0.2258], ["C", 0.8333, 0.5, 0.2258], ["C", 0.0, 0.8333, 0.2258], ["C", 0.0, 0.3333, 0.2258], ["H", 0.1667, 0.6667, 0.2484], ["H", 0.3333, 0.0, 0.2484], ["H", 0.1667, 0.1667, 0.2484], ["H", 0.3333, 0.5, 0.2484], ["H", 0.5, 0.8333, 0.2484], ["H", 0.5, 0.3333, 0.2484], ["H", 0.6667, 0.6667, 0.2484], ["H", 0.8333, 0.0, 0.2484], ["H", 0.6667, 0.1667, 0.2484], ["H", 0.8333, 0.5, 0.2484], ["H", 0.0, 0.8333, 0.2484], ["H", 0.0, 0.3333, 0.2484], ["Y", 0.9634, 0.0756, 0.7102], ["O", 0.4146, 0.5507, 0.7261], ["O", 0.3452, 0.1653, 0.6121], ["O", 0.1664, 0.8481, 0.6125], ["Y", 0.6627, 0.9739, 0.9353], ["O", 0.2886, 0.7062, 0.829], ["O", 0.5109, 0.4973, 0.613], ["Y", 0.7696, 0.0478, 0.8165], ["O", 0.7954, 0.4096, 0.9129], ["O", 0.8288, 0.1487, 0.6149], ["O", 0.7086, 0.2929, 0.666], ["O", 0.519, 0.4801, 0.9107], ["Y", 0.9555, 0.6002, 0.8919], ["O", 0.5327, 0.7904, 0.6789], ["Pr", 0.215, 0.7666, 0.7886], ["O", 0.4081, 0.9206, 0.8962], ["Pr", 0.6079, 0.9935, 0.7404], ["O", 0.9795, 0.7039, 0.7956], ["O", 0.725, 0.8884, 0.8502], ["O", 0.9366, 0.5691, 0.6655], ["Pr", 0.5256, 0.2966, 0.935], ["O", 0.938, 0.4582, 0.8571], ["O", 0.0583, 0.9199, 0.7281], ["Y", 0.1307, 0.1251, 0.8164], ["O", 0.2761, 0.003, 0.7859], ["O", 0.0518, 0.9594, 0.8504], ["Y", 0.6805, 0.6815, 0.933], ["O", 0.8444, 0.9009, 0.9182], ["O", 0.6434, 0.8091, 0.6135], ["Pr", 0.1473, 0.4566, 0.8434], ["O", 0.6714, 0.8299, 0.9664], ["Pr", 0.7444, 0.3434, 0.7118], ["O", 0.9133, 0.9665, 0.7967], ["Y", 0.3307, 0.7041, 0.7028], ["O", 0.3082, 0.1855, 0.6721], ["O", 0.9983, 0.4989, 0.6124], ["Y", 0.7132, 0.4992, 0.641], ["O", 0.9956, 0.1552, 0.6661], ["Pr", 0.3178, 0.4948, 0.9277], ["O", 0.1312, 0.5509, 0.912], ["Y", 0.998, 0.7596, 0.6924], ["O", 0.112, 0.8276, 0.9088], ["Y", 0.4584, 0.6291, 0.64], ["O", 0.5271, 0.1427, 0.7175], ["Pr", 0.5113, 0.4417, 0.8625], ["O", 0.2188, 0.8011, 0.6805], ["O", 0.3469, 0.8086, 0.7444], ["Y", 0.4885, 0.1557, 0.8037], ["O", 0.3296, 0.6609, 0.9645], ["O", 0.0114, 0.5248, 0.967], ["Pr", 0.9416, 0.333, 0.6476], ["O", 0.8148, 0.1444, 0.9037], ["O", 0.5427, 0.5081, 0.6705], ["Y", 0.1744, 0.1651, 0.6356], ["O", 0.8275, 0.1479, 0.9655], ["O", 0.972, 0.1869, 0.841], ["O", 0.1822, 0.2226, 0.7252], ["O", 0.6985, 0.3311, 0.9662], ["Pr", 0.8347, 0.7442, 0.832], ["Pr", 0.6487, 0.6858, 0.7056], ["Pr", 0.0664, 0.9621, 0.9415], ["O", 0.2437, 0.5191, 0.6709], ["O", 0.1522, 0.1219, 0.9028], ["O", 0.5996, 0.5712, 0.8138], ["O", 0.3485, 0.525, 0.8707], ["O", 0.4642, 0.2878, 0.7687], ["O", 0.4944, 0.9898, 0.6136], ["Pr", 0.3082, 0.0973, 0.7367], ["O", 0.5066, 0.4992, 0.964], ["Pr", 0.894, 0.7967, 0.7621], ["Pr", 0.7285, 0.2499, 0.8734], ["O", 0.3574, 0.2013, 0.8346], ["O", 0.1604, 0.3355, 0.6144], ["Pr", 0.4792, 0.1263, 0.6472], ["O", 0.3159, 0.1561, 0.9637], ["Y", 0.9351, 0.0397, 0.881], ["O", 0.7259, 0.8564, 0.7421], ["O", 0.8649, 0.8584, 0.6791], ["Pr", 0.4266, 0.4716, 0.7785], ["Pr", 0.2782, 0.032, 0.8763], ["O", 0.1716, 0.8424, 0.9662], ["O", 0.8325, 0.6702, 0.613], ["Y", 0.8151, 0.9543, 0.6408], ["Y", 0.2735, 0.7817, 0.9329], ["O", 0.2216, 0.3615, 0.8045], ["O", 0.656, 0.3215, 0.6129], ["O", 0.9889, 0.9918, 0.6132], ["O", 0.6456, 0.094, 0.7824], ["O", 0.5156, 0.7485, 0.9158], ["O", 0.592, 0.0778, 0.8379], ["O", 0.8199, 0.611, 0.7223], ["Y", 0.3148, 0.3776, 0.693], ["Y", 0.9265, 0.3513, 0.9396], ["O", 0.5081, 0.2381, 0.8865], ["O", 0.4984, 0.9901, 0.9629], ["O", 0.8307, 0.1814, 0.7181], ["O", 0.8452, 0.6974, 0.9642], ["Y", 0.1536, 0.688, 0.6385], ["Pr", 0.4778, 0.7945, 0.8666], ["O", 0.7691, 0.6136, 0.8723], ["O", 0.3184, 0.6649, 0.6128], ["O", 0.1484, 0.3314, 0.9626]]}, "definitions": "The barrier for holes is the channel's valence edge less the insulator's, and that for electrons is the insulator's conduction edge less the channel's. By our own rule, the glass's valence edge passes over one filled level for every 20 anions, which in oxides usually puts it 0.2 to 0.7 eV under the highest, and with nitrogen can put it further. Its conduction edge passes over up to as many empty levels that are spread over fewer than ten atoms.", "run_times": ["r²SCAN and HSE06 on the channel's crystal in our DFT code (8 atoms): 8 s on 16 vCPUs (Intel Xeon).", "melt, quench and vibrations of the glass with PET-MAD, 6 runs (95 atoms): 1,879 to 1,915 s each on 4 vCPUs (AMD EPYC).", "r²SCAN relaxation of the glass in our DFT code, 6 runs (95 atoms): 164 to 748 s each on 16 vCPUs (AMD EPYC, Intel Xeon).", "levels of the glass in our DFT code, once with HSE06 and twice with dielectric-dependent PBE0, 6 runs (95 atoms): 259 to 414 s each on 16 vCPUs (AMD EPYC).", "melt and quench of the insulator on the channel with PET-MAD, 10 runs (270 atoms): 901 to 5,745 s each on 16 vCPUs (AMD EPYC, Intel Xeon).", "r²SCAN relaxation of the stack in our DFT code, 10 runs (366 atoms): 202 to 767 s each on 16 vCPUs (AMD EPYC, Intel Xeon)."]}